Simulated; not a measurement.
{"formula": "CaAl2Sb2O7", "space_group": "R32", "property": "large polarons", "method": {"name": "r²SCAN, by Fröhlich's model and Feynman's solution of it, from the band masses, the Born charges and the vibrations at Γ", "program": "dft", "known_error": "In our tests on six simple semiconductors and halides, the electrons' coupling lay within 20% of the value that follows from measurements in five (listed by Devreese, arXiv:cond-mat/0004497) and was half of it in CuCl (whose measured phonon we took from memory), and holes, edges of d or f bands and compounds of Pb, Bi or Po weren't tested."}, "notes": ["Spin–orbit coupling is left out. Where an edge is made of the levels of Sb, other than s levels, it can change that carrier's mass severalfold, and the other values change with the mass.", "Masses are in electron masses, at the polar phonons' energy from each band edge, and α is the Fröhlich coupling. The model leaves out short-range forces, which can trap a carrier whatever its α.", "Here k is in the reciprocal vectors of the cell that is given.", "The remaining notes are on the crystal's structure and ground state.", "The gap in r²SCAN is typically 20 to 30% too narrow, by our tests."], "structure": {"cell": {"a": 5.271, "c": 22.7}, "sites": [["Ca", "3a", 0, 0, 0], ["Al", "6c", 0, 0, 0.4239], ["Sb", "6c", 0, 0, 0.2221], ["O", "3b", 0, 0, 0.5], ["O", "18f", -0.0004, 0.6311, 0.0654]], "relaxed_in": "r²SCAN", "starting_structure": "a calculated one, made by putting other elements into a structure from the Materials Project or the Crystallography Open Database and relaxing it with the learned potential PET-OMat"}, "values": {"electron_frohlich_coupling": 3.21, "electron_polaron_binding_meV": 185, "electron_polaron_mass_m_e": 2.8, "hole_frohlich_coupling": 4.21, "hole_polaron_binding_meV": 243, "hole_polaron_mass_m_e": 7.1, "mean_longitudinal_polar_phonon_meV": 54}, "ground_state": {"method": "r²SCAN", "program": "dft", "energy_above_hull_meV_per_atom": 54, "magnetic_order": "none"}, "notes_on_the_results": {"notes": ["ε∞ is 3.43 and ε₀ is 8.24, and 1/ε∞ − 1/ε₀, as a mean over directions, is 0.169. The longitudinal polar modes that screen most lie between 24 and 100 meV. One mean stands for them only roughly.", "Electrons, at a point near k = (0.34, 0.34, 0): the conductivity mass is 0.88, and α uses ⟨√m⟩² = 1.3. Summed over the polar modes, α is 3.21, and with a mean phonon of 55 meV the length √(ħ/2mω) is 7.2 Å. The polaron is bound by 185 meV, and its mass is 2.8. With the band's anisotropy, the coupling adds to the polaron's mass, to first order, as α = 4.67 would in a round band. By direction and band, the masses run from about 0.56 to 170 or more, so one mass stands for them only roughly. The band is no ellipsoid, and by a rough estimate its warping could change the polaron's mass by a tenth to a fifth.", "Holes, at Γ: the conductivity mass is 2.2, and α uses ⟨√m⟩² = 2.2. Summed over the polar modes, α is 4.21, and with a mean phonon of 54 meV the length √(ħ/2mω) is 5.6 Å. The polaron is bound by 243 meV, and its mass is 7.1. With the band's anisotropy, the coupling adds to the polaron's mass, to first order, as α = 4.82 would in a round band. By direction and band, the masses run from about 1.0 to 3.5 or more, so one mass stands for them only roughly. So heavy a carrier, with so short a length, may really be a small polaron, which this model doesn't describe. The band is no ellipsoid, and by a rough estimate its warping could change the polaron's mass by a tenth to a fifth.", "Each band within 0.12 eV of an edge is calculated out to 0.4 Å⁻¹ from it, and interpolated smoothly between the calculated directions. The conductivity mass is from the carriers' mean squared speed in those bands, by Boltzmann's weights. Their kT is set to two fifths of the phonons' energy, so that a parabolic band's current would be carried at that energy.", "For the coupling and the range of masses, a band is taken as a parabola in each direction, which understates α and the polaron's mass where it flattens further out. Where it doesn't reach the phonons' energy, the parabola is fitted where it comes nearest to that, and is rough. In the coupling, a split-off band counts by its Boltzmann factor at 300 K, or is left out if it's over 0.04 eV away and flat in some direction. A polaron's mass is the conductivity mass times the factor that Feynman's whole solution gives for the ellipsoid that best fits its band."]}, "run_times": {"this_property": ["r²SCAN DFPT Γ-point phonons, permittivity and Born charges with their ground state (12 atoms, 49 k-points, further k-points of its own for the field's response): 37 s on 16 vCPUs (Intel Xeon).", "r²SCAN single point with band energies (12 atoms, 49 k-points, bands at 197 k-points): 16 s on 16 vCPUs (Intel Xeon).", "r²SCAN single point with band energies (12 atoms, 49 k-points, bands at 56 k-points): 25 s on 4 vCPUs (Intel Xeon).", "r²SCAN single point with band energies (12 atoms, 49 k-points, bands at 197 k-points): 50 s on 4 vCPUs (Intel Xeon).", "Together these used 19 vCPU-minutes."]}}